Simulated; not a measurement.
{"formula": "RbAgBiBr6", "space_group": "C2", "property": "magnetic ground state among collinear orders", "method": {"name": "r²SCAN+rVV10", "program": "dft", "known_error": "On insulators without a U in our tests, it told rightly whether a magnet has a net moment or is an antiferromagnet in 124 of 135, missed measured ordered moments by 0.4 μB on average, and gave an order to 9 of 22 that really have none. Its competing phases and elements may have used any of our builds. Put on one zero, their energies agreed within 0.13 meV per atom in nine of ten, but about one magnetic run in fifty ended in another state."}, "notes": ["The moments are spins alone, and a site's is that within a sphere whose radius is about 0.4 of its atom's shortest bond.", "A label such as Br1 counts that element's sites, in the structure's order.", "The values with spin–orbit coupling rest on a further run, with no atom moved and the spins started along c. All the others leave it out.", "Without a U, the gap in r²SCAN+rVV10 of a compound with moments on an open d shell can be several times too narrow."], "caution": "Some of these results are doubtful; see the notes after them.", "values": {"magnetic_order": "antiferromagnetic", "kind_of_order_is_decided_in_this_method": true, "net_moment_μB_per_formula_unit": 0.0, "site_moments_μB": {"Ag": [0.32, -0.32], "Br1": [0.12, -0.12], "Br3": [0.11, -0.11]}, "with_spin_orbit": {"sizes_of_spin_moments_μB": {"Ag": 0.31}}, "without_it_on_the_same_k_points": {"sizes_of_spin_moments_μB": {"Ag": 0.32}}, "list_of_orders": [{"order": "the ground state's order (spins opposed in all of the Ag–Ag pairs at 7.15 Å)", "energy_meV_per_magnetic_atom": -2.6}, {"order": "spins opposed in 2/3 of the Ag–Ag pairs at 7.15 Å", "energy_meV_per_magnetic_atom": -2.4}, {"order": "spins opposed in 1/3 of the Ag–Ag pairs at 7.15 Å", "energy_meV_per_magnetic_atom": -1.7}, {"order": "parallel spins", "energy_meV_per_magnetic_atom": 0}]}, "structure": {"cell": {"a": 7.575, "b": 12.142, "c": 7.152, "beta": 94.93}, "sites": [["Rb", "2a", 0, 0, 0], ["Ag", "2b", 0, 0.3201, 0.5], ["Bi", "2b", 0, 0.6626, 0.5], ["Br", "4c", 0.113, 0.4717, 0.7387], ["Br", "4c", 0.1874, 0.7994, 0.755], ["Br", "4c", 0.184, 0.1715, 0.7003]], "relaxed_in": "r²SCAN+rVV10", "starting_structure": "a calculated one from the Alexandria database"}, "ground_state": {"method": "r²SCAN+rVV10", "program": "dft", "energy_above_hull_meV_per_atom": 61}, "notes_on_the_results": {"notes": ["By their coarse meshes of k-points, the list's energies can be several meV off.", "Spins are opposed in all of the Ag–Ag pairs at 7.15 Å and in none at 7.58 Å. With its spins parallel, the net moment is 1.00 μB per formula unit, which counts the spin outside the spheres too.", "This is the lowest state found from seven collinear starts. The list's distances and energies, per Ag, are from rougher runs with fewer k-points, on the structure relaxed from parallel spins. With the full k-points, and relaxed only where that promised a gain, this state lies 2.6 meV per Ag below parallel spins. Relaxing this order promised next to no gain, so its structure is the one to which the parallel start relaxed. The list leaves out the state without moments, which lies at +105."]}}